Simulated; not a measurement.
{"formula": "La3Co2(CN)2N", "space_group": "I4/mmm", "property": "relaxed structure and formation energy", "method": {"name": "r²SCAN", "program": "dft", "known_error": "On compounds other than oxides and halides in our tests, it missed measured formation enthalpies by 0.06 eV per atom and volumes by 1.6% on average. Its competing phases and elements may have used any of our builds. Put on one zero, their energies agreed within 0.13 meV per atom in nine of ten, but about one magnetic run in fifty ended in another state."}, "notes": ["A learned potential took the relaxation's first steps, and DFT finished it. No distortion of lower symmetry was looked for, except any that an order of spins or orbitals brings, so the crystal may be unstable against one.", "The hull is built from a list of measured and predicted phases of these elements, in the same method. Most of those were relaxed by a learned potential and then loosely by DFT, which in a few left the potential's cell as it was.", "In our tests the cohesive energies of 22 transition metals missed by 0.4 eV per atom on average, and a compound carries its elements' errors in proportion.", "The states at the Fermi level are averaged over about 0.1 eV.", "A label such as La1 counts that element's sites, in the structure's order.", "Our list of phases has no other structure of this formula, so none was compared.", "r²SCAN puts the magnetic metals Cr, Fe and Co too low in energy beside many of their compounds, so this crystal's energy above the hull may be too high."], "values": {"formation_energy_eV_per_atom": -0.784, "energy_above_hull_meV_per_atom": 135, "cohesive_energy_eV_per_atom": 5.87, "band_gap_eV": 0.0, "states_at_fermi_level_per_eV_per_atom": 0.27, "unenhanced_sommerfeld_coefficient_mJ_per_K2_per_mol_of_atoms": 0.64, "density_g_per_cm3": 7.42, "volume_Å3_per_atom": 13.44, "magnetic_order": "none", "dimensions_of_bonding": 3, "is_polar": false, "nearest_neighbours_Å": {"C–N": 1.4, "Co–C": 2.12, "La–N": 2.58}, "neighbours": {"La1": "6 N at 2.58 Å and 12 La (4 at 3.65 and 8 at 3.71 Å) [LaN₆ octahedron]", "La2": "5 N (4 at 2.58 and 1 at 2.67 Å), 4 C at 2.89 Å, 4 Co at 3.00 Å and 8 La (4 at 3.65 and 4 at 3.71 Å) [1 more C at 3.46 Å]", "Co": "4 C at 2.12 Å, 4 Co at 2.58 Å and 4 La at 3.00 Å [CoC₄ tetrahedron, angles 105 to 119°]", "C": "1 N at 1.40 Å, 4 Co at 2.12 Å and 4 La at 2.89 Å", "N1": "6 La (4 at 2.58 and 2 at 2.67 Å)", "N2": "1 C at 1.40 Å and 5 La at 2.58 Å"}, "lowest_mixture_of_other_formulas": [{"formula": "LaN", "space_group": "I4mm", "share_of_atoms": 0.6, "formation_energy_eV_per_atom": -1.531, "structure_is_from": "our own calculations"}, {"formula": "C", "share_of_atoms": 0.2}, {"formula": "Co", "share_of_atoms": 0.2}], "energy_above_that_mixture_meV_per_atom": 135}, "structure": {"cell": {"a": 3.647, "c": 20.208}, "sites": [["La", "2a", 0, 0, 0], ["La", "4e", 0, 0, 0.3678], ["Co", "4d", 0, 0.5, 0.25], ["C", "4e", 0, 0, 0.1968], ["N", "2b", 0, 0, 0.5], ["N", "4e", 0, 0, 0.1277]], "relaxed_in": "r²SCAN", "before_relaxation": {"source": "a calculated one from the Open Quantum Materials Database", "space_group": "I4/mmm", "cell": {"a": 3.652, "c": 20.122}, "sites": [["La", "2a", 0, 0, 0], ["La", "4e", 0, 0, 0.3688], ["Co", "4d", 0, 0.5, 0.25], ["C", "4e", 0, 0, 0.197], ["N", "2b", 0, 0, 0.5], ["N", "4e", 0, 0, 0.1277]]}}, "notes_on_the_results": {"notes": ["Through its 6 N, La1 shares edges with 12 La, and corners with 4 La (La–N–La 180°). Through its 5 N, La2 shares edges with 8 La, and corners with 5 La (La–N–La 176 to 180°). That count leaves out Co and C.", "The formation energy is relative to double hcp La, ferromagnetic fcc Co (lower in r²SCAN than its usual form), graphite and N₂ molecules.", "The LaN in the mixture lies 12 meV per atom below a measured form, which is in space group Fm-3m (COD 1537959).", "No lower state came from starting with parallel or opposed spins.", "Its electrons could fill whole bands, but these overlap the next by at least 1.44 eV."]}, "run_times": {"relaxation_and_ground_state": ["The learned potential PET-OMat, first guess at the structure, which DFT may not use (10 atoms): 7 s on 4 vCPUs (Intel Xeon).", "r²SCAN single point, 13 runs: from 8 s (10 atoms, 256 k-points, light settings) to 23 s (20 atoms, 128 k-points, spin-polarised, light settings) on 4 vCPUs (AMD EPYC), summing to 3.5 min.", "r²SCAN single point, 6 runs (20 atoms, spin-polarised): from 11 s (128 k-points, light settings) to 29 s (320 k-points) on 16 vCPUs (AMD EPYC), summing to 1.8 min.", "r²SCAN relaxation (10 atoms, 288 k-points, 7 steps): 24 s on 4 vCPUs (AMD EPYC).", "r²SCAN relaxation, 8 runs: from 9 s (10 atoms, 675 k-points, 4 steps) to 60 s (20 atoms, 144 k-points, spin-polarised, 7 steps) on 16 vCPUs (AMD EPYC), summing to 3.9 min.", "r²SCAN single point with band energies (10 atoms, 324 k-points, bands at 157 k-points): 9 s on 16 vCPUs (AMD EPYC).", "Together these used 1.8 vCPU-hours."]}}